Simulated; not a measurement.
{"formula": "Tl2Cu2NpS4", "space_group": "C2/m", "property": "relaxed structure and formation energy", "method": {"name": "r²SCAN", "program": "dft", "known_error": "On compounds of Pa to Cm in our tests, with or without rVV10, it missed over 50 measured formation enthalpies by 0.07 to 0.08 eV per atom and 147 volumes by 2.2% on average."}, "notes": ["A learned potential took the relaxation's first steps, and DFT finished it. No distortion of lower symmetry was looked for, except any that an order of spins or orbitals brings, so the crystal may be unstable against one.", "The values with spin–orbit coupling rest on a further run, with no atom moved and the spins started along c. All the others leave it out. With Pa to Cm we haven't tested the coupling's effect on the formation energy against measurement, and it can differ much between functionals and between programs.", "The hull is built from a list of measured and predicted phases of these elements, in the same method. Most of those were relaxed by a learned potential and then loosely by DFT, which in a few left the potential's cell as it was.", "In our tests the cohesive energies of 22 transition metals missed by 0.4 eV per atom on average, and a compound carries its elements' errors in proportion.", "In our tests the cohesive energies of Th to Cm missed by up to 1 eV per atom.", "Without spin–orbit coupling, which lowers free atoms of Tl, Pb, Bi and Po, the cohesive energy is too high.", "A label such as S1 counts that element's sites, in the structure's order.", "The formation energy is relative to hcp Tl, fcc Cu, α-Np and orthorhombic S₈.", "Our list of phases has no other structure of this formula, so none was compared.", "A partly filled 5f shell has several states in r²SCAN, and a calculation can end in one that is up to 0.1 eV per atom above the lowest, with another gap and another ranking of the magnetic orders.", "The moments on neptunium are the spins alone, without the orbital moment, which opposes the spin and is usually as large or larger. The real moments on neptunium, and their order, may be quite different, or they may vanish.", "Neptunium has no stable isotope, so this crystal is radioactive.", "r²SCAN can choose the wrong magnetic order, or give one to a crystal that really has none."], "caution": "Some of these results are doubtful; see the notes after them.", "structure": {"cell": {"a": 14.276, "b": 3.944, "c": 7.688, "beta": 109.43}, "sites": [["Tl", "4i", 0.1401, 0, 0.5725], ["Cu", "4i", 0.3176, 0, 0.0128], ["Np", "2a", 0, 0, 0], ["S", "4i", 0.1988, 0, 0.1675], ["S", "4i", 0.476, 0, 0.2264]], "relaxed_in": "r²SCAN", "before_relaxation": {"source": "a calculated one from the Alexandria database", "space_group": "C2/m", "cell": {"a": 14.286, "b": 3.946, "c": 7.734, "beta": 108.93}, "sites": [["Tl", "4i", 0.1391, 0, 0.5754], ["Cu", "4i", 0.319, 0, 0.0137], ["Np", "2a", 0, 0, 0], ["S", "4i", 0.1974, 0, 0.1666], ["S", "4i", 0.4776, 0, 0.2237]]}}, "values": {"formation_energy_eV_per_atom": -0.949, "energy_above_hull_meV_per_atom": 0, "cohesive_energy_eV_per_atom": 4.07, "band_gap_eV": 0.52, "gap_is_direct": false, "least_direct_gap_eV": 0.81, "density_g_per_cm3": 7.33, "volume_Å3_per_atom": 22.68, "magnetic_order": "ferromagnetic", "kind_of_order_is_decided_in_this_method": false, "net_moment_μB_per_formula_unit": 3.0, "formation_energy_with_spin_orbit_eV_per_atom": -0.908, "band_gap_with_spin_orbit_eV": 0.43, "dimensions_of_bonding": 3, "is_polar": false, "nearest_neighbours_Å": {"Cu–S": 2.31, "Np–S": 2.7, "Tl–S": 3.18}, "neighbours": {"Tl": "7 S at 3.18 to 3.51 Å, 3 Cu (1 at 3.49 and 2 at 3.62 Å) and 1 Tl at 3.78 Å", "Cu": "4 S (1 at 2.31, 1 at 2.37 and 2 at 2.38 Å), 2 Cu at 2.72 Å, 2 Np at 3.29 Å and 1 Tl at 3.49 Å [CuS₄ tetrahedron]", "Np": "6 S (2 at 2.70 and 4 at 2.73 Å) and 4 Cu at 3.29 Å [NpS₆ octahedron]", "S1": "3 Cu (1 at 2.37 and 2 at 2.38 Å), 1 Np at 2.70 Å and 3 Tl (2 at 3.18 and 1 at 3.48 Å)", "S2": "1 Cu at 2.31 Å, 2 Np at 2.73 Å and 4 Tl (2 at 3.28 and 2 at 3.51 Å)"}, "shortest_distances_of_other_pairs_Å": {"Np–Np": 3.94}, "lowest_mixture_of_other_formulas": [{"formula": "TlCuNpS3", "space_group": "Cmcm", "share_of_atoms": 0.667, "formation_energy_eV_per_atom": -1.233, "structure_is_from": "OQMD"}, {"formula": "TlCuS", "space_group": "Pnma", "share_of_atoms": 0.333, "formation_energy_eV_per_atom": -0.359, "structure_is_by_analogy": true}], "energy_above_that_mixture_meV_per_atom": -7}, "notes_on_the_results": {"notes": ["Through its 7 S, Tl shares faces with 3 Tl and 1 Np, edges with 4 Tl, 3 Cu and 1 Np, and corners with 7 Cu and 6 Np. Through its 4 S, Cu shares edges with 3 Tl, 2 Cu and 2 Np, and corners with 7 Tl, 2 Cu (Cu–S–Cu 112°) and 1 Np. Through its 6 S, Np shares faces with 2 Tl, edges with 2 Tl, 4 Cu and 2 Np, and corners with 12 Tl and 2 Cu.", "The relaxed crystal is itself among the listed phases, one from Alexandria.", "The magnetic order is undecided, since the lowest states are too close to rank with confidence.", "The gap depends on the order: in r²SCAN and on the same k-points, another state, with opposed spins and no net moment, has a gap that is 0.05 eV wider.", "The band gap is indirect, from Γ to a point near k = (0, 0.4, 0.5). Both edges of the gap belong to the majority spin. The least direct gap within one spin lies at the zone-boundary point k = (1, 0, −0.5). r²SCAN puts the filled 5f levels of neptunium too high and the empty ones too low, so the real gap may be much wider than r²SCAN's. Here k is in the reciprocal axes of the conventional cell.", "Spin–orbit coupling changes the gap by at most a third, and on average narrows the direct gaps by under a third of the least one, so the bands are taken not to be inverted by it."]}, "run_times": {"relaxation_and_ground_state": ["The learned potential PET-OMat, first guess at the structure, which DFT may not use (9 atoms): 6 s on 4 vCPUs (AMD EPYC).", "r²SCAN single point, 9 runs: from 21 s (9 atoms, 60 k-points, light settings) to 2.3 min (18 atoms, 30 k-points, spin-polarised, light settings) on 4 vCPUs (Intel Xeon), summing to 11 min.", "r²SCAN single point, 10 runs (spin-polarised): from 24 s (18 atoms, 40 k-points, light settings) to 2.0 min (36 atoms, 48 k-points, light settings) on 16 vCPUs, summing to 11 min.", "r²SCAN relaxation, 4 runs (spin-polarised): from 37 s (9 atoms, 240 k-points, 2 steps) to 3.6 min (36 atoms, 60 k-points, 2 steps) on 16 vCPUs, summing to 7.9 min.", "r²SCAN single point with band energies, 3 runs (9 atoms, 240 k-points, spin-polarised): from 73 s (bands at 15 k-points) to 85 s (bands at 43 k-points) on 16 vCPUs (Intel Xeon), summing to 3.9 min.", "r²SCAN single point with band energies (9 atoms, 60 k-points, bands at 14 k-points, spin-polarised): 2.4 min on 4 vCPUs (Intel Xeon).", "r²SCAN+SOC single point with band energies, 2 runs (9 atoms, 60 k-points): 2.0 min (bands at 14 k-points) and 6.4 min (with a search for the band edges over many further k-points) on 16 vCPUs (Intel Xeon).", "Together these used 9.2 vCPU-hours."]}}